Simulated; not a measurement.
{"material": "amorphous Zn₄₈Mg₃₀In₁₂Ga₁₀ oxide", "nominal_atomic_percent": {"Ga": 4.74, "In": 5.69, "Mg": 14.22, "O": 52.61, "Zn": 22.75}, "how_its_cells_were_made": "The learned potential PET-MAD-S 1.6 cooled 6 melts of about 98 atoms (starting temperature 2500 to 2900 K) at 54 to 520 K/ps, with its pressure corrected to DFT's, to 45% of their starting temperature, and then to 300 K in a few ps. VASP, in r²SCAN+rVV10 without spin, then relaxed each glass's atoms and volume at 0 K. Springs kept the hot anions from pairing. So fast a quench leaves more disorder than a real glass has, and the composition may really crystallise or unmix.", "cells": 6, "density": {"method": "The volume that VASP's r²SCAN+rVV10 gave after the learned potential's quench.", "known_error": "It was 4% from the measured density (root mean square) in 45 oxide glasses and dense films.", "g_per_cm3": 4.99}, "thermal_conductivity": {"method": "Calculated by the harmonic theory of Allen and Feldman, in r²SCAN+rVV10 without spin, by our plane-wave PAW DFT code. That relaxed each cell's atoms again at its volume, to 0.003 eV/Å, and found its force constants by perturbation theory, at 500 eV and Γ. They were interpolated to 4×4×4 wavevectors, with the long-ranged forces of the Born charges. A mode's diffusivity sums its couplings to the others by the heat flux, and we gave that sum's delta function a Gaussian's standard deviation of 1 to 1.1 meV, which is four spacings of the lower half of the modes. The modes have Bose–Einstein statistics, and the structure is frozen at every temperature. Anharmonicity, the long free paths of sound waves, any electrons' heat and a film's interfaces are left out.", "known_error": "It usually reads low, and it failed its check on films. For about 55 bulk oxide glasses at room temperature, it gave a median 0.8 of the measured value, and 0.65 to 1.1 for eight in ten. About a quarter of those were measured as diffusivities, which we multiplied by our own heat capacities. For 19 oxide and nitride films the median was 0.8 too, but that range was 0.5 to 1.6, and it predicted the changes between one laboratory's films no better than assuming none. In–Zn and In–Ga–Zn oxides read 0.45 to 0.75, and no oxide of Hf or Zr could be checked. Other temperatures are nearly unchecked, and the cold values can be much lower still, as Si₃N₄'s was at 100 K.", "numerical_tests": "In tests on three to fourteen oxide cells each, other k-points, a higher cutoff or HSE06 moved the value at 300 K by under 2%. Twice the atoms moved Al₂O₃'s by 2%, and SiO₂'s by −1 ± 8%. VASP's force constants, with our own sum, agreed within 3% in two cells.", "cautions": ["Some of these results are doubtful; see the notes after them."], "at_300_k_w_per_m_k": 0.82, "its_standard_error_over_the_cells": 0.01, "by_cell_at_300_k_w_per_m_k": {"1": 0.805, "2": 0.85, "3": 0.824, "4": 0.86, "5": 0.764, "6": 0.815}, "thermal_diffusivity_at_300_k_mm2_per_s": 0.309, "by_temperature_w_per_m_k": {"100 K": 0.45, "150 K": 0.599, "200 K": 0.702, "250 K": 0.772, "300 K": 0.82, "400 K": 0.878, "500 K": 0.909, "600 K": 0.927}, "notes_on_the_results": {"cautions": ["In cells 1 and 4, the Bragg reflections are near or over our limit for a glass, so there may be some crystalline order."]}}, "minimum_thermal_conductivity": {"method": "Cahill and Pohl's formula, for comparison, with the speeds of sound from Voigt's averages of VASP's r²SCAN+rVV10 elastic constants. For those a learned potential proposed how the ions follow a strain.", "known_error": "For about 75 oxides and nitrides, the value at 300 K was a median 1.0 times the measured one, and 0.7 to 1.6 for eight in ten. Such cells' Young's moduli average about a fifth under the measured ones, so the speeds are probably a tenth low.", "longitudinal_and_transverse_speeds_km_per_s": [5.63, 2.82], "at_300_k_w_per_m_k": 1.0, "at_high_temperature_w_per_m_k": 1.2}, "thermodynamics": {"method": "Our harmonic sums over the same r²SCAN+rVV10 modes of our DFT code, at constant volume.", "known_error": "They weren't checked against measurements. They leave out anharmonicity, expansion, the glass transition and the configurational entropy.", "heat_capacity_j_per_g_k": {"100 K": 0.227, "150 K": 0.338, "200 K": 0.424, "250 K": 0.487, "300 K": 0.532, "400 K": 0.587, "500 K": 0.618, "600 K": 0.636}, "vibrational_entropy_at_300_k_j_per_k_and_mole_of_atoms": 20.9, "zero_point_energy_mev_per_atom": 63.4}, "vibrations": {"method": "Our sums over the same harmonic r²SCAN+rVV10 modes and Allen–Feldman diffusivities of our DFT code, with the cells pooled. A participation ratio is 1 where all atoms share a mode's energy equally.", "known_error": "They weren't checked against measurements. In four cells of various glasses, VASP's wavenumbers agreed within about 5 cm⁻¹ (root mean square). So small a cell describes the lowest band poorly, and overstates a localised mode's participation ratio.", "columns": ["per cent of the modes", "their mean diffusivity in mm²/s", "per cent of the conductivity at 300 K", "their mean participation ratio at Γ", "per cent of the infrared intensity at Γ, by the Born charges of every cell"], "by_wavenumber_per_cm": {"0 to 50": [1.3, 1.01, 5.6, 0.11, 0.1], "50 to 100": [8.5, 0.475, 16.5, 0.27, 1.1], "100 to 150": [11.7, 0.401, 18.9, 0.31, 1.6], "150 to 200": [9.6, 0.376, 14.1, 0.37, 2.5], "200 to 250": [7.5, 0.317, 9.0, 0.39, 3.3], "250 to 300": [7.1, 0.245, 6.3, 0.36, 5.9], "300 to 350": [7.4, 0.232, 5.9, 0.34, 9.0], "350 to 400": [7.5, 0.214, 5.1, 0.32, 14.5], "400 to 450": [7.2, 0.208, 4.4, 0.3, 17.4], "450 to 500": [7.3, 0.214, 4.3, 0.29, 17.1], "500 to 550": [7.5, 0.208, 3.9, 0.27, 10.7], "550 to 600": [6.4, 0.204, 3.0, 0.24, 7.0], "600 to 650": [5.4, 0.183, 2.1, 0.19, 4.6], "650 to 700": [3.5, 0.135, 0.9, 0.1, 3.2], "700 to 750": [1.4, 0.064, 0.1, 0.05, 1.2], "750 to 800": [0.6, 0.014, 0.0, 0.02, 0.5], "800 to 850": [0.1, 0.007, 0.0, 0.01, 0.2]}}, "dielectric_response": {"method": "Perturbation theory in r²SCAN+rVV10 by our DFT code, on a shifted 2×2×2 mesh, with the ions' part from the harmonic modes at Γ. One soft mode can dominate that part in a cell, so these are medians over every cell.", "known_error": "These weren't themselves checked against measurements. In 356 oxide cells both constants were a median 2% above those of a method in VASP, whose static constant erred by about 25% against measured oxides. That one was 1.6 to 1.8 times too high for five of nine films with much La or Zr, and only 0.4 to 0.6 of the four highest measured constants, those of Nb₂O₅, SrTa₂O₆, LaLuO₃ and a bismuth borate.", "electronic_dielectric_constant": 3.79, "static_dielectric_constant": 11.8, "mean_born_charges_e": {"Ga": 2.72, "In": 3.06, "Mg": 2.01, "O": -2.0, "Zn": 2.04}}, "notes_on_the_results": {"remarks": ["1 of the 6 melts showed Bragg peaks at first, and ended amorphous only when cooled again, faster."]}, "run_times": ["r²SCAN+rVV10 relaxation, perturbation theory with a field and Allen–Feldman sums in our DFT code, 6 runs (97 to 104 atoms): 552 to 687 s each on 16 vCPUs (AMD EPYC, Intel Xeon)."]}